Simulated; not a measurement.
{"material": "amorphous Si₀.₅Ti₀.₅O₁.₂₂N₀.₅₂ on GaN", "family": "amorphous insulators on GaN and silicon carbide", "design": {"channel": "GaN", "host": "Ti", "guest": "Si", "share": 0.5, "nitrogen": 0.3}, "what": "one cell of amorphous Si₀.₅Ti₀.₅O₁.₂₂N₀.₅₂", "formula": "Ti21N22O51Si21", "method": "Quenched from the melt with the learned potential PET-MAD, which also gave the vibrations, and relaxed with its cell in r²SCAN (our DFT code). The gap with vibrations is from one snapshot, so its difference from the gap at rest is noisy. A gap is at Γ. It passes over one filled level for every 20 anions, and up to as many empty ones that are spread over fewer than ten atoms. The optical permittivity is from r²SCAN in VASP.", "check_against_measurements": {"summary": "Barriers for holes were compared with 18 photoemission values from three groups, mostly of simple oxides on GaN. A change of insulator within one group's values was 0.63 eV off, against 1.03 eV for predicting no change, but among the metal oxides alone it was hardly better than predicting no change. Barriers for electrons failed the same check (1.6 eV off, no better than no change), and oxynitrides, the interface's own dipole and the other properties are unchecked.", "properties": {"barrier for holes": {"bar": "missed, with an error in a change of 0.63 eV, where 0.5 was allowed and predicting no change gives 1.03", "least_change_taken_as_resolved": "0.65 eV"}}, "failed": {"barrier for electrons": "an error in a change of 1.63 eV, against a bar of 0.50 and 1.60 for predicting no change"}}, "known_limit": "Against 12 measured cases on GaN and SiC, ten of this method's conduction edges were within about 0.8 eV, as often high as low. MgO's was about 3 eV too low, and that of an oxide of Al and Ti 1.5 eV too high. So a change in the barrier for electrons between insulators was no better than predicting none.", "caveats": ["By our own rule, a cell is partly crystallised if its cations' strongest Bragg peak is over half a perfect crystal's. Glassy ones have 0.15 to 0.4 of it, and some lie between.", "The hybrid's gaps of these glasses can miss those of real films by about 2 eV either way. Silica's is 9.9 eV against a measured 8.9 (Afanas'ev and Stesmans, 2000), and MgO's barriers on GaN are 2.3 eV for holes and 0.1 for electrons, against a measured 1.2 and 2.8 (Supardan and colleagues, 2019)."], "quench_ps": 13.8, "partly_crystallised": false, "density_g_cm3": 2.955, "optical_permittivity_zz": 3.978, "gap_ev": {"r2scan": 2.554, "hse06": 3.55, "dielectric_dependent_pbe0": 4.322, "dielectric_dependent_pbe0_with_vibrations": 4.329}, "cations": {"Si": {"anions_around": 4.0, "median_bond_angstrom": 1.651}, "Ti": {"anions_around": 4.952, "median_bond_angstrom": 1.935}}, "largest_force_left_ev_angstrom": 0.029, "structure_from_learned_potential": {"lattice_angstrom": [[11.58, 0.0, 0.0], [0.0, 11.58, 0.0], [0.0, 0.0, 11.58]], "sites_fractional": [["Si", 0.7747, 0.5277, 0.9156], ["O", 0.0566, 0.1561, 0.3627], ["O", 0.6466, 0.5976, 0.2208], ["O", 0.3503, 0.8461, 0.9063], ["N", 0.2753, 0.3381, 0.462], ["O", 0.2497, 0.227, 0.2518], ["Si", 0.6599, 0.006, 0.2469], ["Si", 0.929, 0.418, 0.2443], ["N", 0.1449, 0.8572, 0.176], ["Ti", 0.3609, 0.5839, 0.173], ["N", 0.6816, 0.4361, 0.983], ["O", 0.2753, 0.6673, 0.0767], ["Ti", 0.4952, 0.8387, 0.969], ["Ti", 0.2485, 0.8818, 0.5734], ["O", 0.4308, 0.2044, 0.0951], ["O", 0.4428, 0.4603, 0.8109], ["O", 0.8087, 0.2304, 0.0027], ["Ti", 0.2437, 0.4987, 0.419], ["O", 0.6317, 0.872, 0.2785], ["O", 0.3835, 0.5459, 0.4823], ["Ti", 0.609, 0.5684, 0.0758], ["Si", 0.1178, 0.4686, 0.1702], ["N", 0.088, 0.5313, 0.4781], ["O", 0.2314, 0.6878, 0.4049], ["Si", 0.9634, 0.4474, 0.5016], ["Si", 0.8983, 0.2356, 0.8925], ["O", 0.1068, 0.104, 0.1439], ["N", 0.0989, 0.7664, 0.5796], ["O", 0.0262, 0.2702, 0.9443], ["N", 0.3596, 0.0049, 0.609], ["O", 0.3309, 0.0665, 0.8352], ["N", 0.3921, 0.2293, 0.6627], ["O", 0.1167, 0.4589, 0.8068], ["O", 0.8951, 0.4318, 0.3767], ["Ti", 0.0869, 0.7799, 0.7316], ["Ti", 0.5103, 0.3441, 0.7196], ["O", 0.1649, 0.6976, 0.8554], ["N", 0.9902, 0.5443, 0.1929], ["O", 0.933, 0.1025, 0.851], ["Si", 0.337, 0.2627, 0.3521], ["Si", 0.4963, 0.3134, 0.1635], ["O", 0.7533, 0.5701, 0.7859], ["Ti", 0.903, 0.6431, 0.0938], ["N", 0.9717, 0.3065, 0.5483], ["N", 0.2417, 0.498, 0.2484], ["N", 0.1912, 0.9057, 0.7345], ["Ti", 0.9953, 0.9726, 0.8944], ["Si", 0.4422, 0.065, 0.1298], ["O", 0.7476, 0.6381, 0.0064], ["O", 0.6031, 0.8565, 0.861], ["Si", 0.615, 0.9323, 0.7432], ["Si", 0.1841, 0.9896, 0.1142], ["Ti", 0.1489, 0.3597, 0.9194], ["Ti", 0.3033, 0.8577, 0.2916], ["O", 0.0087, 0.7378, 0.3705], ["Si", 0.4312, 0.0212, 0.4828], ["N", 0.8468, 0.314, 0.7862], ["O", 0.819, 0.3849, 0.1685], ["Ti", 0.0217, 0.164, 0.5191], ["Ti", 0.0502, 0.8755, 0.3103], ["Si", 0.29, 0.2253, 0.5586], ["O", 0.758, 0.1981, 0.5598], ["Si", 0.262, 0.9466, 0.855], ["O", 0.8481, 0.7762, 0.1627], ["O", 0.5013, 0.9808, 0.0336], ["O", 0.5159, 0.6956, 0.0432], ["O", 0.9552, 0.8756, 0.7713], ["N", 0.4659, 0.4484, 0.1], ["O", 0.9312, 0.9611, 0.253], ["N", 0.4164, 0.7063, 0.2773], ["N", 0.5834, 0.7104, 0.4574], ["O", 0.5269, 0.27, 0.8584], ["N", 0.3208, 0.9917, 0.1712], ["N", 0.0532, 0.3381, 0.213], ["O", 0.747, 0.9739, 0.7168], ["O", 0.4555, 0.3109, 0.2979], ["Ti", 0.5816, 0.7269, 0.2974], ["N", 0.0264, 0.7019, 0.0159], ["O", 0.1696, 0.1634, 0.5876], ["Ti", 0.4078, 0.6984, 0.4677], ["Ti", 0.4379, 0.3715, 0.9363], ["O", 0.5381, 0.0485, 0.75], ["O", 0.6306, 0.2806, 0.1476], ["O", 0.1724, 0.9162, 0.4053], ["Ti", 0.8056, 0.3378, 0.6423], ["O", 0.92, 0.9361, 0.0194], ["O", 0.5359, 0.0695, 0.2341], ["O", 0.5786, 0.8434, 0.6412], ["O", 0.7394, 0.9891, 0.1324], ["O", 0.2948, 0.3094, 0.9283], ["N", 0.794, 0.7382, 0.6214], ["O", 0.1438, 0.4753, 0.0303], ["O", 0.9648, 0.6442, 0.7581], ["Si", 0.7367, 0.3291, 0.0699], ["Si", 0.8417, 0.6124, 0.6817], ["O", 0.5625, 0.0609, 0.4941], ["N", 0.8647, 0.5, 0.5954], ["Ti", 0.1674, 0.7664, 0.019], ["N", 0.3959, 0.902, 0.4076], ["Si", 0.1099, 0.2057, 0.2441], ["O", 0.9112, 0.5161, 0.9528], ["Si", 0.0991, 0.6789, 0.4618], ["Si", 0.8573, 0.9145, 0.1435], ["Ti", 0.8593, 0.9031, 0.6325], ["Si", 0.6715, 0.7855, 0.55], ["N", 0.1602, 0.9533, 0.9664], ["O", 0.3444, 0.7604, 0.5969], ["O", 0.9261, 0.0261, 0.5547], ["O", 0.3589, 0.1461, 0.4379], ["Si", 0.4073, 0.0914, 0.7185], ["O", 0.6405, 0.374, 0.6524], ["O", 0.7434, 0.9012, 0.5006], ["Ti", 0.7207, 0.0712, 0.4912], ["Ti", 0.0489, 0.5828, 0.8816], ["O", 0.7341, 0.0828, 0.3366]]}, "structure_after_r2scan": {"lattice_angstrom": [[11.205, 0.264, -0.071], [0.264, 11.592, -0.156], [-0.071, -0.156, 11.772]], "sites_fractional": [["Si", 0.7695, 0.5257, 0.9168], ["O", 0.0398, 0.1454, 0.359], ["O", 0.6451, 0.6188, 0.2265], ["O", 0.3752, 0.853, 0.8852], ["N", 0.2649, 0.335, 0.4675], ["O", 0.2405, 0.2191, 0.2649], ["Si", 0.6615, 0.0074, 0.2525], ["Si", 0.9088, 0.4231, 0.2485], ["N", 0.1431, 0.8615, 0.1805], ["Ti", 0.3465, 0.5751, 0.1877], ["N", 0.6679, 0.4396, 0.9777], ["O", 0.2748, 0.6584, 0.0792], ["Ti", 0.5181, 0.8534, 0.959], ["Ti", 0.237, 0.9022, 0.5796], ["O", 0.4113, 0.2062, 0.1035], ["O", 0.4727, 0.4647, 0.7895], ["O", 0.8266, 0.2462, 0.0007], ["Ti", 0.2299, 0.4957, 0.43], ["O", 0.6386, 0.8732, 0.2741], ["O", 0.3785, 0.5369, 0.4905], ["Ti", 0.6003, 0.5839, 0.0865], ["Si", 0.1075, 0.458, 0.183], ["N", 0.0658, 0.5405, 0.4779], ["O", 0.2175, 0.6772, 0.4201], ["Si", 0.947, 0.4543, 0.4967], ["Si", 0.9162, 0.2412, 0.8896], ["O", 0.0995, 0.1052, 0.1423], ["N", 0.0602, 0.7747, 0.5821], ["O", 0.054, 0.2633, 0.931], ["N", 0.3628, 0.0044, 0.6058], ["O", 0.3204, 0.0708, 0.8312], ["N", 0.38, 0.2276, 0.6662], ["O", 0.138, 0.4624, 0.8236], ["O", 0.8687, 0.4416, 0.3777], ["Ti", 0.0865, 0.7759, 0.735], ["Ti", 0.5155, 0.3311, 0.7031], ["O", 0.1626, 0.7021, 0.8628], ["N", 0.9771, 0.5421, 0.1996], ["O", 0.9369, 0.1034, 0.8482], ["Si", 0.335, 0.262, 0.3571], ["Si", 0.4835, 0.3163, 0.1602], ["O", 0.744, 0.5737, 0.7922], ["Ti", 0.8965, 0.6448, 0.0981], ["N", 0.9822, 0.3162, 0.5339], ["N", 0.2322, 0.4896, 0.2643], ["N", 0.182, 0.909, 0.7395], ["Ti", 0.9979, 0.9698, 0.8883], ["Si", 0.4397, 0.0697, 0.1335], ["O", 0.7438, 0.6341, 0.0122], ["O", 0.6367, 0.8725, 0.859], ["Si", 0.6308, 0.9392, 0.7376], ["Si", 0.1819, 0.9882, 0.1144], ["Ti", 0.1782, 0.3587, 0.9288], ["Ti", 0.3123, 0.8704, 0.2937], ["O", 0.9991, 0.7515, 0.3644], ["Si", 0.4456, 0.0237, 0.4861], ["N", 0.8571, 0.3192, 0.7852], ["O", 0.7937, 0.3966, 0.1712], ["Ti", 0.0, 0.1658, 0.5115], ["Ti", 0.048, 0.8875, 0.3153], ["Si", 0.2789, 0.2202, 0.5576], ["O", 0.8255, 0.1722, 0.5612], ["Si", 0.2657, 0.9463, 0.8558], ["O", 0.8463, 0.7863, 0.1539], ["O", 0.5043, 0.9917, 0.032], ["O", 0.5211, 0.715, 0.0394], ["O", 0.9496, 0.8667, 0.7734], ["N", 0.4648, 0.4599, 0.112], ["O", 0.9303, 0.9704, 0.2455], ["N", 0.4017, 0.7047, 0.2859], ["N", 0.5715, 0.7071, 0.4618], ["O", 0.5525, 0.2719, 0.8405], ["N", 0.3224, 0.991, 0.171], ["N", 0.036, 0.3345, 0.2232], ["O", 0.7581, 0.9763, 0.687], ["O", 0.4492, 0.3135, 0.2961], ["Ti", 0.5687, 0.7418, 0.3089], ["N", 0.0257, 0.6902, 0.0214], ["O", 0.1606, 0.148, 0.5744], ["Ti", 0.3929, 0.6864, 0.4698], ["Ti", 0.487, 0.3926, 0.9203], ["O", 0.5396, 0.0513, 0.7546], ["O", 0.6189, 0.2738, 0.1223], ["O", 0.1829, 0.915, 0.4123], ["Ti", 0.8183, 0.3274, 0.6398], ["O", 0.923, 0.9395, 0.0148], ["O", 0.5347, 0.0775, 0.2388], ["O", 0.5767, 0.8468, 0.6457], ["O", 0.7347, 0.0008, 0.1336], ["O", 0.3371, 0.3351, 0.929], ["N", 0.7895, 0.7255, 0.6208], ["O", 0.1515, 0.4551, 0.0516], ["O", 0.964, 0.6355, 0.7588], ["Si", 0.7306, 0.3327, 0.0638], ["Si", 0.8343, 0.6048, 0.6891], ["O", 0.578, 0.0632, 0.5164], ["N", 0.8514, 0.4907, 0.6021], ["Ti", 0.1634, 0.7625, 0.0272], ["N", 0.423, 0.9151, 0.3915], ["Si", 0.0975, 0.2006, 0.2489], ["O", 0.9116, 0.5095, 0.9502], ["Si", 0.0783, 0.6858, 0.4634], ["Si", 0.858, 0.9229, 0.1354], ["Ti", 0.8799, 0.8706, 0.6101], ["Si", 0.6641, 0.7789, 0.5525], ["N", 0.1661, 0.9472, 0.9691], ["O", 0.3292, 0.7723, 0.5883], ["O", 0.9292, 0.9838, 0.5186], ["O", 0.3683, 0.1484, 0.4427], ["Si", 0.403, 0.0913, 0.7203], ["O", 0.6458, 0.3355, 0.6246], ["O", 0.7433, 0.8781, 0.491], ["Ti", 0.7441, 0.0489, 0.5028], ["Ti", 0.0472, 0.5816, 0.8843], ["O", 0.737, 0.0712, 0.3515]]}, "run_times": ["r²SCAN and HSE06 on the channel's crystal in our DFT code (4 atoms): 11 s on 16 vCPUs (Intel Xeon).", "melt, quench and vibrations of the glass with PET-MAD, 6 runs (115 atoms): 1,496 to 3,101 s each on 4 vCPUs (AMD EPYC).", "r²SCAN relaxation of the glass in our DFT code, 6 runs (115 atoms): 349 to 1,073 s each on 16 vCPUs (Intel Xeon).", "levels of the glass in our DFT code, once with HSE06 and twice with dielectric-dependent PBE0, 6 runs (115 atoms): 582 to 804 s each on 16 vCPUs (Intel Xeon).", "melt and quench of the insulator on the channel with PET-MAD, 10 runs (296 atoms): 568 to 1,846 s each on 16 vCPUs (AMD EPYC, Intel Xeon).", "r²SCAN relaxation of the stack in our DFT code, 10 runs (386 atoms): 430 to 943 s each on 16 vCPUs (Intel Xeon)."]}